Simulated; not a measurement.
{"material": "amorphous SiO₂/largely crystalline HfO₂ with an oxide layer of 50% V and 50% Zr", "family": "dipole layers between amorphous silica and largely crystalline hafnia", "design": {"dopant": "V", "codopant": "Zr", "share": 50}, "added_cations_1e14_per_cm2": {"V": 3.63, "Zr": 3.63}, "method": "Learned potentials made this structure. NEP89 quenched the two films, and PET-MAD relaxed them, and then, with every mass set to 25 u, melted the middle of the stack at 5000 K, held it at 3200 K for 4.5 ps, cooled it to 1400 K in 9 ps and then to 100 K, and relaxed it. r²SCAN at 500 eV (PAW, Γ point, dipole correction) then relaxed it for up to 12 steps, towards 0.12 eV/Å. Atoms tagged 0 stayed where the potentials put them, and those tagged 2 moved as one body. The undoped stacks' and crystalline oxides' values were calculated beforehand in the DFT code, with the same PAW files. A threshold shift is the vacuum step of a blank, which is the same stack with a layer of HfO₂, less this stack's.", "check_against_measurements": "This method missed its check: for six elements, differences between mean shifts were 0.32 V off, where 0.25 was allowed and predicting no change gives 0.44. That supports a large change's direction, and not its size. The other quantities are unchecked. No measured shift was compared for V. No measured shift was compared for Zr.", "limits": "There is no silicon channel, gate metal or fixed charge, and the layer was put at the interface by hand. The potentials have no explicit long-range electrostatics. PET-MAD's energies favour large dipoles more than r²SCAN's do, so it probably exaggerates differences between layers. The slab's free faces can set its gap. The melt's height is fixed by an assumed volume for each oxide, which the added thickness mostly repeats.", "note": "This is one small glass. Its step scatters from glass to glass by 0.6 to 1.2 V, depending on the layer, so only the mean of many is a prediction. A state's shares are as the DFT code divides it among the atoms, and another division would give other shares.", "zero_of_the_shifts": "The blank only adds HfO₂ to HfO₂, which should shift nothing, yet its vacuum step lies 0.26 ± 0.05 V from that of the stack with no layer, for an unknown cause. So the zero of these shifts is unsure by about that much, and those from the blank were mostly more negative than the measured ones. This layer's mean shift is negative from the blank and positive from the stack with no layer, so the calculation doesn't show which way it moves a threshold.", "threshold_shift_of_all_cells_V": {"mean": -0.211, "standard_error": 0.069, "cells": 127, "mean_from_the_stack_with_no_layer": 0.052}, "left_out_of_the_mean_because": "the gap was under 0.2 eV", "r2SCAN": {"vacuum_step_hafnia_less_silica_eV": -3.343, "slab_gap_eV": 0.031, "highest_filled_state_shares": {"O": 0.95, "Si": 0.05, "Hf": 0.0, "Zr": 0.0, "V": 0.0}, "lowest_empty_state_shares": {"O": 0.25, "Si": 0.0, "Hf": 0.03, "Zr": 0.0, "V": 0.72}, "threshold_shift_V": 1.703, "largest_force_left_eV_per_angstrom": 0.419, "dopants": {"V": {"effective_coordination_number": 3.94, "oxygen_bond_angstrom": 1.724, "share_of_its_oxygens_on_Si": 0.13, "share_of_its_oxygens_on_Hf": 0.53}, "Zr": {"effective_coordination_number": 4.19, "oxygen_bond_angstrom": 2.015, "share_of_its_oxygens_on_Si": 0.43, "share_of_its_oxygens_on_Hf": 0.29}}, "Si_O_Si_bridges": 44, "oxygens_on_one_Si": 9, "O_O_bonds": 0}, "structure_from_the_learned_potentials": {"cell_angstrom": [10.5, 10.5, 29.0], "elements": "O O Si O Si O Si O O O O Si O Si O O Si O O O O O O Si O O O O Si O O O Si Si Si O O Si O O Si O Si O O Si Si O O Si O Si Si O Si Si O O O O O O O O O O O Si O O Si Si O O Hf Hf O O O Hf Hf O O O O Hf Hf O Hf O Hf Hf O O O O O O O Hf Hf O O O O O O O O O Hf Hf O O O Hf Hf O O Hf O Hf O O O O Hf O Hf Hf O Hf Hf O O O O O Hf O Hf O O O Zr O O V O O O O Zr O O O O Zr O V O O O Zr V O O O V O", "tags": "00001100111011010101000000110000100001011011001110101111010001100100101011122122111212212221211121221111211112211212122221222111222112221212122111111111111111111111111111", "positions_angstrom": [[2.664, 7.051, 7.23], [5.564, 3.476, 7.701], [6.219, 0.589, 6.731], [2.446, 10.055, 8.641], [4.668, 6.599, 13.582], [5.629, 0.857, 10.023], [6.163, 3.412, 6.201], [1.375, 8.033, 5.197], [2.853, 0.638, 11.207], [6.544, 7.869, 9.902], [10.265, 7.387, 11.918], [8.824, 4.387, 7.019], [4.935, 6.985, 12.051], [9.175, 1.621, 11.584], [7.292, 1.156, 7.843], [0.474, 5.336, 10.579], [5.41, 6.345, 5.707], [3.995, 7.129, 9.578], [6.736, 7.254, 5.398], [0.594, 9.937, 10.19], [0.376, 8.959, 7.448], [8.032, 5.595, 7.699], [9.531, 3.603, 8.259], [0.558, 3.048, 8.281], [3.46, 4.846, 8.279], [6.916, 9.828, 5.997], [9.183, 10.242, 17.725], [8.458, 0.904, 10.291], [0.179, 8.973, 5.85], [4.008, 6.889, 5.013], [3.392, 2.081, 8.301], [5.607, 4.732, 5.383], [0.496, 3.816, 11.04], [7.649, 8.38, 6.189], [3.836, 6.4, 8.157], [9.908, 4.815, 5.878], [5.872, 1.86, 5.734], [1.343, 0.023, 11.517], [5.21, 6.528, 7.306], [1.048, 7.607, 9.516], [6.292, 4.166, 10.397], [7.77, 8.082, 7.799], [5.107, 7.778, 10.595], [8.956, 6.859, 9.754], [9.162, 8.438, 5.551], [3.307, 0.58, 7.679], [7.545, 6.775, 8.899], [7.204, 2.978, 9.798], [4.742, 3.641, 10.117], [0.934, 4.253, 5.773], [9.544, 3.238, 11.461], [4.21, 3.451, 8.565], [7.106, 1.409, 9.473], [5.175, 1.689, 18.589], [1.121, 9.119, 8.883], [4.511, 0.338, 11.156], [0.987, 2.714, 5.151], [1.559, 3.726, 12.322], [1.383, 4.032, 7.302], [1.86, 5.415, 5.139], [4.829, 0.07, 7.427], [1.09, 2.952, 9.8], [6.638, 4.284, 11.989], [2.594, 0.757, 6.224], [7.766, 3.491, 6.219], [6.595, 5.541, 9.653], [0.278, 0.039, 5.344], [2.464, 6.873, 5.61], [4.565, 9.239, 11.033], [0.528, 1.597, 7.533], [10.397, 6.838, 10.378], [1.073, 1.298, 6.003], [5.073, 0.956, 12.539], [8.111, 1.49, 12.788], [3.249, 8.702, 19.685], [2.433, 8.736, 23.566], [0.963, 8.739, 22.173], [6.16, 9.841, 14.711], [8.934, 8.747, 21.965], [2.435, 1.734, 23.566], [8.756, 8.55, 19.822], [9.958, 10.411, 20.174], [4.777, 7.053, 20.238], [1.288, 10.487, 23.987], [1.062, 5.821, 13.95], [2.434, 5.232, 23.564], [10.351, 3.485, 22.45], [10.08, 5.044, 18.358], [7.688, 5.238, 23.55], [3.732, 6.985, 23.936], [5.097, 6.986, 22.46], [3.56, 1.851, 19.827], [3.731, 10.485, 23.941], [7.521, 6.876, 20.193], [4.175, 7.725, 14.664], [7.61, 3.481, 20.139], [8.934, 1.736, 21.968], [9.183, 7.617, 18.106], [0.966, 5.235, 22.167], [5.095, 10.486, 22.463], [3.472, 5.332, 19.841], [7.364, 5.223, 18.266], [3.913, 1.244, 15.748], [10.138, 3.517, 20.364], [3.68, 8.74, 21.98], [7.277, 0.62, 19.967], [10.109, 6.99, 20.302], [4.726, 10.362, 20.277], [1.516, 8.718, 18.359], [6.209, 8.737, 22.167], [5.098, 3.485, 22.46], [0.996, 3.649, 18.737], [6.34, 2.918, 14.729], [6.212, 1.734, 22.174], [2.325, 0.244, 19.568], [10.353, 6.986, 22.449], [0.733, 6.82, 18.315], [8.984, 6.99, 23.918], [6.541, 10.484, 23.985], [7.686, 8.738, 23.552], [8.937, 5.238, 21.965], [6.206, 3.556, 18.719], [1.287, 3.486, 23.987], [8.983, 10.489, 23.929], [3.684, 1.733, 21.98], [4.892, 3.533, 20.322], [0.724, 0.046, 18.248], [2.126, 5.255, 18.223], [7.689, 1.735, 23.556], [10.349, 10.489, 22.453], [3.732, 3.482, 23.936], [5.293, 8.739, 16.0], [8.948, 1.874, 19.829], [6.212, 5.238, 22.166], [6.542, 3.49, 23.981], [1.29, 6.984, 23.981], [2.273, 6.99, 19.977], [8.982, 3.488, 23.921], [8.725, 5.264, 19.852], [3.683, 5.232, 21.98], [6.144, 6.89, 18.631], [0.965, 1.737, 22.171], [6.543, 6.988, 23.98], [6.804, 8.883, 19.145], [0.456, 7.917, 13.593], [2.614, 2.469, 17.862], [10.46, 1.944, 18.43], [7.979, 0.744, 16.978], [5.967, 5.959, 14.27], [9.326, 8.264, 14.594], [6.678, 7.512, 16.683], [1.418, 9.44, 12.762], [8.906, 6.98, 16.04], [0.393, 6.907, 16.353], [6.407, 10.449, 17.221], [2.361, 3.504, 20.191], [7.808, 2.23, 17.928], [6.496, 1.125, 13.861], [1.403, 0.596, 16.408], [2.52, 1.904, 16.167], [4.903, 5.195, 18.387], [2.058, 3.307, 15.102], [3.574, 5.31, 13.559], [7.153, 4.476, 13.881], [6.041, 10.476, 19.078], [8.284, 1.021, 15.431], [0.169, 1.072, 11.985], [8.585, 5.338, 15.021], [2.062, 4.53, 13.765], [4.437, 8.589, 18.017]]}, "structure_after_r2SCAN": {"cell_angstrom": [10.5, 10.5, 29.0], "elements": "O O Si O Si O Si O O O O Si O Si O O Si O O O O O O Si O O O O Si O O O Si Si Si O O Si O O Si O Si O O Si Si O O Si O Si Si O Si Si O O O O O O O O O O O Si O O Si Si O O Hf Hf O O O Hf Hf O O O O Hf Hf O Hf O Hf Hf O O O O O O O Hf Hf O O O O O O O O O Hf Hf O O O Hf Hf O O Hf O Hf O O O O Hf O Hf Hf O Hf Hf O O O O O Hf O Hf O O O Zr O O V O O O O Zr O O O O Zr O V O O O Zr V O O O V O", "tags": "00001100111011010101000000110000100001011011001110101111010001100100101011122122111212212221211121221111211112211212122221222111222112221212122111111111111111111111111111", "positions_angstrom": [[2.664, 7.051, 7.23], [5.564, 3.476, 7.701], [6.219, 0.589, 6.731], [2.446, 10.055, 8.641], [5.209, 6.363, 13.394], [5.65, 0.867, 9.996], [6.163, 3.412, 6.201], [1.375, 8.033, 5.197], [2.844, 0.628, 11.153], [6.615, 7.912, 9.849], [10.56, 7.15, 11.882], [8.824, 4.387, 7.019], [5.198, 6.906, 11.905], [9.208, 1.757, 11.573], [7.292, 1.156, 7.843], [0.591, 5.274, 10.26], [5.41, 6.345, 5.707], [4.034, 7.177, 9.559], [6.736, 7.254, 5.398], [0.553, 9.962, 10.171], [0.376, 8.959, 7.448], [8.032, 5.595, 7.699], [9.531, 3.603, 8.259], [0.558, 3.048, 8.281], [3.46, 4.846, 8.279], [6.916, 9.828, 5.997], [9.661, 10.189, 17.295], [8.466, 0.98, 10.34], [0.179, 8.973, 5.85], [4.008, 6.889, 5.013], [3.392, 2.081, 8.301], [5.607, 4.732, 5.383], [0.626, 3.843, 10.932], [7.649, 8.38, 6.189], [3.836, 6.4, 8.157], [9.908, 4.815, 5.878], [5.872, 1.86, 5.734], [1.319, 0.047, 11.481], [5.21, 6.528, 7.306], [1.114, 7.638, 9.479], [6.298, 4.172, 10.348], [7.77, 8.082, 7.799], [5.183, 7.811, 10.538], [9.01, 6.866, 9.77], [9.162, 8.438, 5.551], [3.307, 0.58, 7.679], [7.592, 6.79, 8.897], [7.228, 3.008, 9.734], [4.75, 3.648, 10.107], [0.934, 4.253, 5.773], [9.676, 3.369, 11.521], [4.21, 3.451, 8.565], [7.12, 1.433, 9.458], [5.721, 1.79, 17.903], [1.116, 9.146, 8.868], [4.504, 0.362, 11.101], [0.987, 2.714, 5.151], [1.851, 3.774, 12.044], [1.383, 4.032, 7.302], [1.86, 5.415, 5.139], [4.829, 0.07, 7.427], [1.088, 2.816, 9.779], [6.624, 4.218, 11.933], [2.594, 0.757, 6.224], [7.766, 3.491, 6.219], [6.629, 5.566, 9.647], [0.278, 0.039, 5.344], [2.464, 6.873, 5.61], [4.646, 9.256, 11.086], [0.528, 1.597, 7.533], [10.5, 6.79, 10.296], [1.073, 1.298, 6.003], [5.011, 1.152, 12.439], [8.067, 1.902, 12.732], [3.701, 8.804, 19.082], [2.92, 8.876, 22.868], [1.45, 8.878, 21.474], [6.499, 9.81, 14.082], [9.42, 8.887, 21.267], [2.922, 1.874, 22.867], [9.246, 8.712, 19.116], [10.516, 10.57, 19.572], [5.232, 7.17, 19.597], [1.774, 10.627, 23.289], [1.727, 5.819, 13.734], [2.921, 5.372, 22.865], [10.838, 3.625, 21.752], [10.592, 5.137, 17.616], [8.175, 5.377, 22.852], [4.219, 7.124, 23.238], [5.584, 7.126, 21.762], [4.098, 1.957, 19.149], [4.218, 10.625, 23.243], [8.001, 6.994, 19.557], [4.612, 7.473, 14.448], [8.101, 3.651, 19.355], [9.421, 1.876, 21.27], [9.61, 7.563, 17.508], [1.453, 5.374, 21.469], [5.582, 10.626, 21.765], [3.956, 5.419, 19.131], [7.887, 5.4, 17.502], [4.48, 1.018, 15.214], [10.642, 3.666, 19.649], [4.166, 8.88, 21.282], [7.81, 0.718, 19.352], [10.616, 7.128, 19.626], [5.225, 10.528, 19.62], [1.98, 8.816, 17.735], [6.696, 8.877, 21.469], [5.585, 3.625, 21.762], [1.497, 3.735, 18.013], [6.679, 2.962, 14.848], [6.698, 1.874, 21.475], [2.814, 0.326, 19.024], [10.84, 7.126, 21.751], [1.226, 6.92, 17.553], [9.471, 7.129, 23.22], [7.028, 10.624, 23.287], [8.173, 8.877, 22.854], [9.424, 5.378, 21.267], [6.725, 3.674, 17.895], [1.774, 3.626, 23.289], [9.47, 10.629, 23.23], [4.17, 1.873, 21.281], [5.399, 3.641, 19.582], [1.226, 0.144, 17.747], [2.628, 5.338, 17.479], [8.176, 1.875, 22.858], [10.836, 10.629, 21.755], [4.218, 3.621, 23.238], [5.65, 8.796, 15.466], [9.422, 2.036, 19.134], [6.698, 5.377, 21.468], [7.029, 3.629, 23.283], [1.777, 7.123, 23.283], [2.755, 7.055, 19.267], [9.469, 3.628, 23.223], [9.244, 5.45, 19.122], [4.17, 5.372, 21.282], [6.615, 7.022, 18.046], [1.452, 1.877, 21.473], [7.03, 7.128, 23.282], [7.298, 9.0, 18.504], [0.677, 7.86, 13.543], [3.131, 2.414, 17.256], [10.945, 2.042, 17.727], [8.544, 0.722, 16.386], [6.614, 5.874, 14.013], [9.357, 8.127, 14.235], [7.085, 7.631, 16.14], [1.465, 9.49, 12.733], [9.029, 6.788, 15.582], [0.782, 7.145, 15.639], [6.93, 10.529, 16.551], [2.854, 3.615, 19.478], [8.364, 2.277, 17.254], [6.422, 1.229, 13.751], [1.888, 0.539, 15.825], [3.055, 1.754, 15.607], [5.41, 5.323, 17.709], [2.486, 3.146, 14.704], [4.196, 5.008, 13.354], [7.659, 4.18, 13.606], [6.559, 10.619, 18.423], [8.926, 0.864, 14.859], [0.147, 1.104, 11.995], [9.168, 5.095, 14.6], [2.572, 4.47, 13.443], [4.884, 8.747, 17.446]]}, "run_times": ["melt and quench of 2 cells with the learned potential PET-MAD, 64 runs (170 atoms): 2,926 to 6,431 s each on 4 vCPUs (AMD EPYC, Intel Xeon).", "r²SCAN relaxation, 128 runs (170 atoms): 110 to 1,240 s each on 16 vCPUs (AMD EPYC, Intel Xeon).", "HSE06 single point, 3 runs (170 atoms): 637 to 2,384 s each on 16 vCPUs (AMD EPYC, Intel Xeon)."]}